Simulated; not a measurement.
{"formula": "SrMoO4", "space_group": "I4_1/a", "property": "barrier to an ion's migration", "of": {"ion": "Sr", "charge": 2, "mechanism": "vacancy", "path": "the easiest"}, "method": {"name": "r²SCAN in a supercell, on paths from nudged elastic bands in the learned potential PET-MAD", "program": "The DFT code, with UPET 0.3.1 and ASE 3.30 for the paths", "known_error": "For doubly charged ions in crystals without moments we have compared only four barriers with measurements, which plain r²SCAN missed by 0.1 to 0.3 eV, three of them too low."}, "notes": ["The barrier is the least energy, above the lowest form of one isolated vacancy, at which the hops that were found join into an endless path. The energy to make the vacancy, its binding to other defects, and zero-point motion are left out.", "The supercell has 96 atoms and repeats every 10.8 Å, with the crystal's lattice held. The vacancy is made by removing Sr²⁺, against a uniform background charge, so no polaron goes with it.", "The potential's own values and the size corrections come from structures that the learned potential PET-MAD relaxed and DFT didn't. The potential was trained on r²SCAN, and has no notion of charge.", "Each energy has its own size correction, for the strain between the defect and its periodic copies, which the potential finds in a cell of 192 atoms. By a sum over point charges, the charge's interaction with its copies makes the barrier too high by about 0.6 eV divided by the static permittivity, which wasn't calculated.", "Fixed settings of the search for hops, unless a run says otherwise: BFGS relaxes the defect's forms to 0.015 eV/Å or for 150 steps, whichever comes first. A band starts with 5 to 9 images between its ends, and has springs of 1 eV/Å² and the improved tangent. FIRE moves it to 0.3 eV/Å or for 25 steps, and then, with its top image climbing and looser limits for the others, to 0.04 eV/Å or for 80 steps. A band that passes a resting place is split there. A top image that hasn't settled is then moved on its own, by BFGS. A hop is given up if its ends relax to other places, if over 0.12 eV/Å is left on its top image, or if an atom jumps over 2.2 Å between images. In a larger cell BFGS relaxes each form and saddle to 0.01 eV/Å or for 110 steps, with a saddle kept from moving along its band. Any band still running 120 minutes into the search is stopped, and so is any relaxation at 180 minutes.", "Fixed settings of DFT's correction of a hop: it takes up to 10 quasi-Newton steps, which start from the potential's force constants and move no atom over 0.2 Å. They end once the next is predicted to change the energy by under 0.02 eV, or 0.06 after the last that is allowed, and that change is added. A saddle whose first forces reach 0.15 eV/Å (rms) is also tested by a step off it, if any step is left.", "The remaining notes are on the crystal's structure and ground state.", "In a wide-gap oxide of Ti, V, Nb, Ta, Mo or W, the gap in r²SCAN is typically 0 to 15% below the measured edge of absorption, by our tests."], "caution": "Some of these results are doubtful; see the notes after them.", "structure": {"origin_choice": 2, "cell": {"a": 5.411, "c": 11.984}, "sites": [["Sr", "4a", 0, 0.25, 0.125], ["Mo", "4b", 0, 0.25, 0.625], ["O", "16f", 0.1379, 0.0137, 0.7065]], "relaxed_in": "r²SCAN", "starting_structure": "a measured one from the Crystallography Open Database"}, "values": {"barrier_eV": 1.86, "path_crosses_the_crystal": "in all three directions", "hops_calculated_in_DFT": [{"between": "two Sr sites", "length_Å": 4.04, "direction": "along ⟨201⟩", "saddle_above_the_lowest_form_eV": 1.86}], "neighbours_of_the_moving_ion": {"at_the_limiting_saddle": "4 O at 2.26 to 2.54 Å", "nearest_other_atom_there": "O at 3.15 Å", "nearest_O_there_had_they_not_moved": "1.62 to 2.61 Å", "nearest_O_when_it_is_on_its_lattice_site": "8 at 2.58 to 2.61 Å"}, "size_correction_in_the_barrier_eV": -0.1, "by_the_learned_potential_alone": {"barrier_eV": 1.76, "energies_along_the_limiting_hop_without_size_correction_eV": [0.0, 0.31, 0.91, 1.53, 1.85, 1.44, 0.83, 0.3, 0.01], "limiting_hop_bows_by_Å": 0.2}}, "ground_state": {"method": "r²SCAN", "program": "dft", "energy_above_hull_meV_per_atom": 0, "magnetic_order": "none"}, "notes_on_the_results": {"notes": ["For the vacancy, DFT's energy is that of a structure which the potential relaxed and DFT didn't, since DFT's forces on it were already small.", "On the potential's vacancy and saddle, r²SCAN found forces of 0.05 eV/Å (rms). Relaxing the saddle in r²SCAN moved atoms by up to 0.06 Å. That took 1 step for the saddle.", "In the supercell the potential has 1.85 eV for the saddle that limits its own easiest path, and on the same structures, with no atom moved, a second potential, PET-OMat, has 1.83 eV.", "The search follows a limited number of forms and hops, and can miss a lower path. Of 2 candidate hops, 1 was followed to a saddle.", "The remaining notes are on the crystal's structure and ground state.", "Learned potentials relaxed some other structures of this formula and put them higher, and DFT didn't calculate them, so one may still be lower."]}, "run_times": {"this_property": ["The learned potential PET-MAD, relaxations and nudged elastic bands for a vacancy's hops (95 atoms, at least 1 path, minima and saddles relaxed again with 191 atoms): 2.4 min on 16 vCPUs (Intel Xeon).", "The learned potential PET-MAD, finite-difference Hessian to precondition DFT's steps, 2 runs (95 atoms): 74 to 89 s each on 4 vCPUs (Intel Xeon).", "r²SCAN single point, 3 runs (95 atoms, 1 k-point, charged cell): 34 to 38 s each on 4 vCPUs (AMD EPYC), summing to 1.8 min.", "Together these used 56 vCPU-minutes."]}}